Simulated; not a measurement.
{"formula": "K2MnCl2F4", "space_group": "I4/mmm", "property": "effective masses", "method": {"name": "r²SCAN+U without spin–orbit coupling or phonons, as the bare bands' conductivity masses, averaged over each edge's carriers at 300 K", "program": "The DFT code and BoltzTraP2 26.3.1"}, "notes": ["A carrier's mass is the harmonic mean over directions.", "The distance to the next band is the least at one k-point, among the states within 0.1 eV of the edge.", "A density-of-states mass is that of one band with both spins which would hold as many carriers.", "The moments are held in their order, which a real crystal may have lost at 300 K. Another order, even of nearly the same energy, can halve or double a heavy mass.", "These masses can depend strongly on the U, and with the same U two codes differed by a quarter in one of our tests. Real carriers in such a crystal may hop as small polarons, which are left out.", "Coordinates of k are in the reciprocal axes of the conventional cell.", "The remaining notes are on the crystal's structure and ground state.", "In our tests on five chlorides and bromides, the gap in r²SCAN with a U was up to 1.5 eV too narrow. We have tested no fluoride, whose gap may be several eV too narrow.", "r²SCAN+U can choose the wrong magnetic order, or give one to a crystal that really has none."], "caution": "Some of these results are doubtful; see the notes after them.", "values": {"electron_mass_mₑ": 2.0, "electron_masses_by_direction_mₑ": {"in the ab plane": 8.8, "along c": 0.77}, "electron_density_of_states_mass_mₑ": 2.0, "effective_density_of_conduction_states_at_300_K_per_cm3": 7.1e+19, "conduction_bottom_at": "zone-boundary point k = (0, 0, 1)", "distance_to_the_next_conduction_band_of_its_spin_eV": 1.01, "distance_to_the_conduction_bottom_of_the_other_spin_eV": 1.7, "hole_mass_mₑ": 8.4, "hole_masses_by_direction_mₑ": {"in the ab plane": 11, "along c": 5.8}, "hole_density_of_states_mass_mₑ": 7.4, "effective_density_of_valence_states_at_300_K_per_cm3": 5e+20, "valence_top_at": "zone-boundary point k = (0, 0, 1)", "distance_to_the_next_valence_band_of_its_spin_eV": 0.0, "distance_to_the_valence_top_of_the_other_spin_eV": 0.07}, "structure": {"cell": {"a": 6.647, "c": 8.62}, "sites": [["K", "4d", 0, 0.5, 0.25], ["Mn", "2a", 0, 0, 0], ["Cl", "4e", 0, 0, 0.2677], ["F", "8i", 0.272, 0, 0]], "relaxed_in": "r²SCAN+U (U = 1.7 eV on Mn)", "starting_structure": "a calculated one, made by putting other elements into a structure from the Materials Project or the Crystallography Open Database and relaxing it with the learned potential PET-OMat"}, "ground_state": {"method": "r²SCAN+U", "program": "dft", "energy_above_hull_meV_per_atom": 9, "magnetic_order": "ferromagnetic", "kind_of_order_is_decided_in_this_method": false}, "notes_on_the_results": {"notes": ["Two bands of one spin meet at the valence top, to within 5 meV.", "The remaining notes are on the crystal's structure and ground state.", "The magnetic order is undecided, since the lowest states are too close to rank with confidence.", "The gap depends on the order: in r²SCAN+U and on the same k-points, another state, with opposed spins and no net moment, has a gap that is 0.19 eV wider."], "on_the_method": {"known_error": "We have no test on magnets or on bands as narrow as its holes', whose masses depend strongly on the functional and the U, and whose real carriers often hop as small polarons."}}, "run_times": {"this_property": ["r²SCAN+U single point with band energies, 5 runs (9 atoms, 6×6×6 k-mesh, spin-polarised): from 6 s (bands at 40 k-points) to 34 s (bands at 320 k-points) on 16 vCPUs (Intel Xeon), summing to 84 s.", "BoltzTraP2, band interpolation and Boltzmann transport (9 atoms, 11 bands, 478 irreducible k-points): 11 s on 4 vCPUs (Intel Xeon).", "Together these used 23 vCPU-minutes."]}}